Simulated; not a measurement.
{"formula": "SrMgF4", "space_group": "P2_1", "property": "the gap in a hybrid whose exact exchange follows the crystal's screening at every distance", "method": {"name": "a range-separated dielectric-dependent hybrid, starting from the crystal as relaxed in r²SCAN", "program": "dft", "run_in": "DD-RSH-CAM with spin–orbit coupling", "in_general": "DD-RSH-CAM (Chen et al., 2018, Phys. Rev. Materials 2, 073803) has full exact exchange at short range, and at long range a share 1/ε∞, by r²SCAN. Elements beyond Ni bring spin–orbit coupling, except beside some lanthanides. Zero-point motion is omitted. On 37 semiconductors without O or Cu, at measured cells, its mean error was 0.16 eV, and plain HSE06's 0.22. Many oxides' gaps are 0.5 to 1 eV too wide. The DFT code gives the permittivity, the screening and the levels. Our own scripts fit the range, and find the band edges, taking levels between the k-mesh's points from a like hybrid of shorter range.", "caveats": ["DD-RSH-CAM tends to overestimate gaps over 10 eV. In our tests four that it put at 13.7 to 23.7 eV were 0.6 to 2.1 eV too wide, with zero-point motion allowed for."]}, "notes": ["The DFT code calculated the crystal as relaxed in r²SCAN, with no atom moved, and made its orbitals self-consistent in the dielectric-dependent hybrid DD-RSH-CAM. Here its share of exact exchange falls from 100% at short range to 47.6% at long range, and the rest is PBE's. The share is half way down when two electrons are 0.33 Å apart.", "DD-RSH-CAM tends to overestimate gaps over 10 eV. In our tests four that it put at 13.7 to 23.7 eV were 0.6 to 2.1 eV too wide, with zero-point motion allowed for."], "structure": {"cell": {"a": 7.473, "b": 16.888, "c": 7.801, "beta": 105}, "sites": [["Sr", "2a", 0.1576, 0, 0.1632], ["Sr", "2a", 0.1521, 0.67, 0.6604], ["Sr", "2a", 0.1681, 0.3349, 0.6652], ["Sr", "2a", 0.1821, 0.6799, 0.1679], ["Sr", "2a", 0.2151, 0.0187, 0.683], ["Sr", "2a", 0.2318, 0.3542, 0.1828], ["Mg", "2a", 0.3263, 0.8596, 0.4563], ["Mg", "2a", 0.3262, 0.8571, 0.9559], ["Mg", "2a", 0.3319, 0.1936, 0.9598], ["Mg", "2a", 0.3387, 0.1927, 0.4557], ["Mg", "2a", 0.3383, 0.5245, 0.4621], ["Mg", "2a", 0.3428, 0.5251, 0.9584], ["F", "2a", 0.0892, 0.9198, 0.8712], ["F", "2a", 0.0958, 0.5839, 0.3864], ["F", "2a", 0.0984, 0.9248, 0.4287], ["F", "2a", 0.1006, 0.2591, 0.9276], ["F", "2a", 0.113, 0.2598, 0.3744], ["F", "2a", 0.1118, 0.5888, 0.9134], ["F", "2a", 0.16, 0.7656, 0.4276], ["F", "2a", 0.171, 0.1002, 0.4007], ["F", "2a", 0.172, 0.4334, 0.9029], ["F", "2a", 0.177, 0.0989, 0.9388], ["F", "2a", 0.2124, 0.4256, 0.446], ["F", "2a", 0.2091, 0.756, 0.9098], ["F", "2a", 0.275, 0.1906, 0.6921], ["F", "2a", 0.2763, 0.859, 0.1942], ["F", "2a", 0.3372, 0.5467, 0.7099], ["F", "2a", 0.3495, 0.507, 0.2118], ["F", "2a", 0.3821, 0.8705, 0.7192], ["F", "2a", 0.3841, 0.2072, 0.2193], ["F", "2a", 0.4206, 0.9723, 0.4557], ["F", "2a", 0.4237, 0.9681, 0.0051], ["F", "2a", 0.4312, 0.3054, 0.9497], ["F", "2a", 0.4344, 0.634, 0.4464], ["F", "2a", 0.4515, 0.2982, 0.5249], ["F", "2a", 0.4521, 0.63, 0.0381]], "relaxed_in": "r²SCAN", "starting_structure": "a measured one from the Crystallography Open Database"}, "values": {"band_gap_by_DD-RSH-CAM_in_eV": 13.36, "excess_of_the_least_direct_gap_over_the_band_gap_by_DD-RSH-CAM_in_eV": 0, "electronic_permittivity_by_r²SCAN": 2.1, "inverse_range_of_the_screening_in_Å⁻¹": 1.44}, "notes_on_the_results": {"notes": ["The share at long range is the inverse of the electronic permittivity, which by perturbation theory in r²SCAN is 2.10, the mean of the principal values 2.07, 2.11 and 2.13.", "The inverse range, μ = 1.44 Å⁻¹, is fitted to the screening, as calculated at 2160 wavevectors in the random-phase approximation on r²SCAN's bands.", "Band gap in DD-RSH-CAM, with spin–orbit coupling: 13.36 eV, direct, at Γ. Without the coupling the band gap is the same."]}, "run_times": {"this_calculation": ["r²SCAN DFPT permittivity and Born charges with their ground state (72 atoms, 12 k-points, further k-points of its own for the field's response): 5.2 min on 16 vCPUs (Intel Xeon).", "RPA@r²SCAN dielectric matrix at one q-point with its ground state (72 atoms, 2 k-points, 3,967 empty bands, 100 eV screening cutoff): 9.7 min on 16 vCPUs (AMD EPYC).", "DD-RSH-CAM single point (72 atoms, 6 k-points): 6.0 min on 32 vCPUs (AMD EPYC).", "DD-RSH-CAM's screened stand-in single point with band energies (72 atoms, 6 k-points, bands at 6 k-points): 9.1 min on 32 vCPUs (AMD EPYC).", "r²SCAN+SOC single point with band energies (72 atoms, 8 k-points, with a search for the band edges over many further k-points): 2.3 min on 16 vCPUs (AMD EPYC).", "DD-RSH-CAM+SOC single point (72 atoms, 6 k-points): 5.9 h on 32 vCPUs (AMD EPYC).", "Together these used 202 vCPU-hours."]}}